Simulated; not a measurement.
{"formula": "K3Na2InO4", "space_group": "P2_1/c", "property": "band gap", "method": {"name": "HSE06, without phonons or spin–orbit coupling, but for the values that name the coupling", "program": "dft", "known_error": "In our tests on 31 oxides and halides of Zn, Cd, Ga, In, Ge, Sn or Sb, HSE06's gap was nearly always narrower than the measured one, by 0.55 eV on average."}, "notes": ["Coordinates of k are in the reciprocal axes of the conventional cell."], "values": {"band_gap_eV": 3.56, "gap_type": "indirect, but nearly direct", "valence_top_at": "zone-boundary point k = (0.5, 0, 0)", "conduction_bottom_at": "Γ", "least_direct_gap_eV": 3.57, "least_direct_gap_at": "Γ", "band_gap_with_spin_orbit_eV": 3.57}, "structure": {"cell": {"a": 7.277, "b": 9.657, "c": 12.321, "beta": 125.39}, "sites": [["K", "4e", 0.0448, 0.2349, 0.1571], ["K", "4e", 0.2735, 0.0094, 0.5115], ["K", "4e", 0.4503, 0.6742, 0.6174], ["Na", "4e", 0.189, 0.5736, 0.7259], ["Na", "4e", 0.2471, 0.162, 0.9919], ["In", "4e", 0.2948, 0.6284, 0.2709], ["O", "4e", 0.0721, 0.7148, 0.0838], ["O", "4e", 0.1481, 0.0303, 0.8076], ["O", "4e", 0.4013, 0.7116, 0.9109], ["O", "4e", 0.4103, 0.0777, 0.2114]], "relaxed_in": "r²SCAN", "starting_structure": "a calculated one from the Materials Project"}, "ground_state": {"method": "r²SCAN", "program": "dft", "energy_above_hull_meV_per_atom": 0, "band_gap_eV": 2.57, "magnetic_order": "none"}, "notes_on_the_results": {"notes": ["The gap with spin–orbit coupling is HSE06's, plus the 0.01 eV that the coupling adds to the gap in r²SCAN on this structure."]}, "run_times": {"this_property": ["HSE06 single point with band energies (40 atoms, 16 k-points, bands at 4 k-points): 49 s on 32 vCPUs (AMD EPYC).", "r²SCAN+SOC single point with band energies (40 atoms, 16 k-points, with a search for the band edges over many further k-points): 48 s on 16 vCPUs (AMD EPYC).", "Together these used 39 vCPU-minutes.", "Of these, the runs added for a study of the band edges with spin–orbit coupling (methods run: r²SCAN+SOC) used 13 vCPU-minutes.", "A calculation may also rest on runs that weren't added for it."]}}